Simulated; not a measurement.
{"material": "amorphous Ti₃₂Zr₂₆W₂₄B₁₈", "nominal_atomic_percent": {"B": 18.0, "Ti": 32.0, "W": 24.0, "Zr": 26.0}, "how_its_cells_were_made": "The learned potential PET-MAD-S 1.6 cooled 6 melts of about 100 atoms (starting temperature 4400 to 4500 K) at 120 K/ps, with its pressure corrected to DFT's, to 45% of their starting temperature, and then to 300 K in a few ps. VASP, in r²SCAN at one k-point, without spin, then relaxed each glass's atoms and volume at 0 K. So fast a quench leaves more disorder than a real glass has, and the composition may really crystallise or unmix.", "cell": "Number 3 of 6. One cell's values scatter about the glass's.", "atoms_in_the_cell": {"B": 18, "Ti": 32, "W": 24, "Zr": 26}, "structure": {"method": "A learned potential's quench, relaxed in r²SCAN by VASP.", "cubic_cell_side_angstrom": 11.831, "positions_angstrom": {"B": [[8.5, 7.58, 6.49], [11.58, 5.07, 7.31], [1.37, 10.07, 9.79], [7.17, 4.45, 3.94], [2.33, 8.37, 5.57], [8.01, 11.57, 0.66], [11.25, 11.07, 6.41], [6.8, 4.29, 7.16], [10.02, 10.23, 10.01], [5.47, 1.17, 4.57], [0.75, 3.3, 3.23], [4.88, 5.54, 10.61], [8.1, 7.79, 1.91], [9.09, 10.44, 3.98], [5.55, 11.75, 10.0], [5.92, 9.35, 4.01], [10.28, 7.85, 7.16], [5.72, 7.58, 4.34]], "Ti": [[8.52, 3.76, 5.64], [1.03, 7.73, 1.26], [11.15, 3.47, 0.96], [2.08, 4.04, 1.5], [11.58, 11.79, 10.33], [7.31, 11.05, 7.53], [7.51, 2.08, 4.03], [11.71, 1.15, 7.83], [7.93, 3.35, 1.71], [10.24, 6.49, 5.37], [6.39, 0.95, 2.0], [4.37, 1.97, 9.3], [1.76, 3.83, 7.57], [2.09, 8.02, 10.59], [3.6, 10.47, 10.28], [4.03, 0.74, 0.22], [10.42, 2.76, 3.69], [9.45, 0.78, 5.65], [4.44, 4.12, 7.42], [2.76, 4.16, 4.72], [11.76, 5.51, 2.56], [7.91, 8.19, 4.21], [2.82, 8.98, 7.89], [1.24, 9.88, 2.91], [1.63, 6.92, 3.92], [3.33, 6.28, 8.92], [5.41, 5.54, 3.14], [9.5, 1.5, 11.69], [8.06, 11.31, 10.24], [4.95, 8.0, 10.85], [11.64, 9.61, 8.2], [11.49, 8.93, 11.0]], "W": [[9.71, 11.54, 8.18], [3.45, 9.2, 0.95], [9.12, 0.52, 2.68], [4.5, 11.32, 7.92], [6.07, 9.59, 9.36], [6.12, 4.05, 9.45], [0.27, 4.65, 5.08], [7.09, 11.25, 4.67], [2.97, 4.21, 10.29], [3.64, 1.67, 6.17], [5.8, 8.18, 1.97], [5.87, 10.6, 0.16], [7.02, 6.02, 5.6], [1.18, 6.71, 6.75], [4.68, 11.03, 5.46], [10.66, 3.15, 6.74], [9.4, 9.67, 6.06], [1.59, 10.75, 0.11], [0.11, 8.81, 5.61], [11.22, 11.23, 4.15], [3.75, 8.51, 3.85], [0.87, 5.34, 11.41], [7.56, 10.12, 2.32], [5.49, 3.56, 5.01]], "Zr": [[10.45, 10.72, 0.89], [4.97, 3.62, 0.5], [4.43, 10.98, 2.8], [3.67, 2.13, 3.15], [6.35, 1.75, 6.87], [3.6, 6.33, 0.87], [6.25, 6.54, 8.57], [6.15, 8.77, 6.49], [4.05, 6.51, 5.91], [6.83, 6.1, 0.27], [8.17, 8.89, 11.65], [8.86, 5.65, 2.92], [9.01, 5.43, 7.89], [11.36, 3.66, 9.56], [6.77, 1.78, 11.09], [11.56, 6.72, 9.13], [0.92, 1.8, 5.2], [10.19, 6.56, 0.3], [8.75, 8.58, 8.81], [1.94, 10.89, 5.71], [8.66, 2.38, 8.62], [0.67, 1.03, 2.14], [10.4, 8.47, 2.92], [8.71, 4.29, 10.87], [1.58, 2.09, 11.22], [2.08, 0.36, 8.61]]}}, "density": {"method": "The volume that VASP's r²SCAN gave after the learned potential's quench.", "known_error": "Against 31 measured amorphous metals it was 3% high on average, and its root-mean-square error in a change was 9%.", "g_per_cm3": 8.53}, "resistivity": {"method": "Calculated by the Kubo–Greenwood formula, in r²SCAN without spin, by our plane-wave PAW DFT code, at 500 eV on a shifted 3×3×3 mesh. The formula's delta function is broadened to a half-width of 0.1 eV at 1/e of its height. The conductivity is averaged over the axes. The structure is VASP's relaxed one, with no thermal motion, so the temperature enters only by the Fermi function. Spin–orbit coupling, localisation beyond the cell, and a real sample's impurities, voids and surfaces are left out.", "known_error": "It narrowly missed our bar on 93 measured amorphous metals with under 40% of Mn, Fe and Co. It was about 10% low on average, and the root-mean-square error of the logarithm was 26% (32% among films), against 53% for one constant. By a split made afterwards, the 71 that are based on transition metals give 21% against 28%, with 83% of clearly different pairs in the right order, where our bar is 85%. All ten that measure over 300 µΩ cm came out at 0.4 to 0.7 of that. Only one of the 93 held nitrogen, and none was a boride or phosphide of an early transition metal.", "cautions": ["Some of these results are doubtful; see the notes after them."], "at_300_k_microohm_cm": 178.0, "at_other_broadenings_microohm_cm": {"0.05 eV": 188.0, "0.2 eV": 172.0, "0.4 eV": 166.0}, "notes_on_the_results": {"cautions": ["In this cell, the program found no broadening at which the conductivity is level at 300 K.", "Among the checked alloys that were calculated at 100 to 200 µΩ cm, one constant did as well as this method (22%), so a small difference from another such alloy may not be real."]}}, "density_of_states": {"method": "Our sums over the same levels, in r²SCAN without spin, by our plane-wave PAW DFT code, each broadened by exp(−x²/s²) with s = 0.15 eV, and counting both spins.", "known_error": "It wasn't checked against measurements. A measured Sommerfeld coefficient is larger than the bare one, by the electrons' coupling to vibrations and spins.", "at_the_fermi_level_per_ev_and_atom": 0.82}, "run_times": ["r²SCAN ground state and Kubo–Greenwood sums in our DFT code (100 atoms): 247 s on 16 vCPUs (AMD EPYC)."]}